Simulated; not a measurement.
{"formula": "Tl3SnV2F9", "space_group": "P-3m1", "property": "Bader charges", "method": {"name": "r²SCAN+U (U = 1 eV on V), with Bader's analysis of the density", "program": "our DFT code", "known_error": "In our tests on over 100 crystals, our DFT code's and VASP's mean charges of an element differed by 0.01 e in the median, and by about 0.3 e at most, in perchlorates, where our DFT code's match a calculation with all the electrons."}, "notes": ["A Bader charge is not an oxidation state: in a salt it's usually smaller, and in an alloy it also counts how the atoms share the space.", "Our own script averages the atoms' charges, and gives any maximum of the density on a bond between two like atoms of a non-metal or metalloid to those atoms.", "The values leave out spin–orbit coupling.", "The remaining notes are on the crystal's structure and ground state.", "In our tests on five chlorides and bromides, the gap in r²SCAN with a U was up to 1.5 eV too narrow. We have tested no fluoride, whose gap may be several eV too narrow.", "With spin–orbit coupling a gap in r²SCAN+U is usually too narrow, so it needn't be nearer the real one than the gap without.", "r²SCAN+U can choose the wrong magnetic order, or give one to a crystal that really has none."], "values": {"mean_charges_e": {"Tl": 0.86, "Sn": 1.68, "V": 1.62, "F": -0.83}, "mean_basin_volumes_Å3": {"Tl": 27.4, "Sn": 18.0, "V": 10.0, "F": 14.0}}, "structure": {"cell": {"a": 6.077, "c": 7.689}, "sites": [["Tl", "1a", 0, 0, 0], ["Tl", "2d", "1/3", "2/3", 0.3051], ["Sn", "1b", 0, 0, 0.5], ["V", "2d", "1/3", "2/3", 0.8479], ["F", "3e", 0.5, 0, 0], ["F", "6i", 0.1735, 0.8265, 0.6931]], "relaxed_in": "r²SCAN+U (U = 1 eV on V)", "starting_structure": "a calculated one from the Alexandria database"}, "ground_state": {"method": "r²SCAN+U", "program": "our DFT code", "energy_above_hull_meV_per_atom": 90, "magnetic_order": "antiferromagnetic"}, "run_times": {"this_property": ["Our DFT code, r²SCAN+U single point with Bader charges (15 atoms, 144 k-points, spin-polarised): 84 s on 4 vCPUs (Intel Xeon)."]}}